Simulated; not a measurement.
{"material": "amorphous Si₀.₈Ge₀.₂O₁.₇₁N₀.₁₉ on 4H-SiC", "family": "amorphous insulators on GaN and silicon carbide", "design": {"channel": "4H-SiC", "host": "Si", "guest": "Ge", "share": 0.2, "nitrogen": 0.1}, "what": "one periodic stack of amorphous Si₀.₈Ge₀.₂O₁.₇₁N₀.₁₉ and 4H-SiC(0001), with two interfaces", "formula": "C120Ge7H24N8O70Si148", "method": "Quenched from the melt with the learned potential PET-MAD, and partly relaxed in r²SCAN with the channel's inner planes held. The barriers use this stack's line-up, HSE06 edges for the channel, and dielectric-dependent PBE0 edges for the vibrating glass. The channel is two mirrored halves, whose backs are capped with hydrogen and face each other across a gap.", "check_against_measurements": {"summary": "Barriers for holes were compared with 18 photoemission values from three groups, mostly of simple oxides on GaN. A change of insulator within one group's values was 0.63 eV off, against 1.03 eV for predicting no change, but among the metal oxides alone it was hardly better than predicting no change. Barriers for electrons failed the same check (1.6 eV off, no better than no change), and oxynitrides, the interface's own dipole and the other properties are unchecked.", "properties": {"barrier for holes": {"bar": "missed, with an error in a change of 0.63 eV, where 0.5 was allowed and predicting no change gives 1.03", "least_change_taken_as_resolved": "0.65 eV"}}, "failed": {"barrier for electrons": "an error in a change of 1.63 eV, against a bar of 0.50 and 1.60 for predicting no change"}}, "known_limit": "Against 12 measured cases on GaN and SiC, ten of this method's conduction edges were within about 0.8 eV, as often high as low. MgO's was about 3 eV too low, and that of an oxide of Al and Ti 1.5 eV too high. So a change in the barrier for electrons between insulators was no better than predicting none.", "caveats": ["By our own rule, a cell is partly crystallised if its cations' strongest Bragg peak is over half a perfect crystal's. Glassy ones have 0.15 to 0.4 of it, and some lie between.", "The hybrid's gaps of these glasses can miss those of real films by about 2 eV either way. Silica's is 9.9 eV against a measured 8.9 (Afanas'ev and Stesmans, 2000), and MgO's barriers on GaN are 2.3 eV for holes and 0.1 for electrons, against a measured 1.2 and 2.8 (Supardan and colleagues, 2019)."], "against_photoemission": "This very pair wasn't compared. In the check's SiO₂ on 4H-SiC, the insulator's conduction edge over the channel's valence edge is 0.13 eV above one group's measured value, and the barrier for holes is 0.88 eV above one group's measured value. Nitrogen moves the valence edge, and this design may miss by another amount.", "quench_ps": 13.8, "partly_crystallised": false, "strongest_bragg_peak_of_the_cations": 0.309, "barriers_ev": {"electrons": 1.543, "holes": 2.836}, "r2scan_gap_at_one_k_point_ev": 2.338, "largest_force_left_ev_angstrom": 0.113, "structure_from_learned_potential": {"lattice_angstrom": [[9.228, 5.328, 0.0], [-9.228, 5.328, 0.0], [0.0, 0.0, 46.177]], "sites_fractional": [["Si", 0.0032, 0.5085, 0.5938], ["Si", 0.1706, 0.8374, 0.5935], ["Si", 0.0028, 0.0048, 0.5949], ["Si", 0.1672, 0.3332, 0.5948], ["Si", 0.3403, 0.6726, 0.5936], ["Si", 0.3334, 0.1641, 0.5941], ["Si", 0.5015, 0.5072, 0.5931], ["Si", 0.6745, 0.8374, 0.5935], ["Si", 0.5016, 0.0028, 0.5917], ["Si", 0.6593, 0.3393, 0.5965], ["Si", 0.8375, 0.6687, 0.5937], ["Si", 0.8329, 0.1735, 0.5931], ["C", 0.1721, 0.6716, 0.5802], ["C", 0.3346, 0.0021, 0.5784], ["C", 0.1686, 0.1681, 0.5809], ["C", 0.3319, 0.5015, 0.5802], ["C", 0.5065, 0.8374, 0.5796], ["C", 0.4964, 0.3358, 0.5811], ["C", 0.6706, 0.6694, 0.579], ["C", 0.837, 0.0062, 0.5803], ["C", 0.6659, 0.1745, 0.5806], ["C", 0.8309, 0.4989, 0.5808], ["C", 0.0035, 0.8382, 0.5803], ["C", 0.0033, 0.339, 0.5807], ["Si", 0.1678, 0.6676, 0.5391], ["Si", 0.333, 0.0002, 0.5384], ["Si", 0.1668, 0.1664, 0.5394], ["Si", 0.3326, 0.5, 0.5392], ["Si", 0.5012, 0.8338, 0.5389], ["Si", 0.4996, 0.3337, 0.5394], ["Si", 0.6675, 0.6671, 0.5388], ["Si", 0.8338, 0.0006, 0.5392], ["Si", 0.6666, 0.1689, 0.5393], ["Si", 0.832, 0.499, 0.5395], ["Si", 0.0006, 0.8345, 0.5393], ["Si", 0.0009, 0.3346, 0.5394], ["C", 0.1667, 0.5, 0.5254], ["C", 0.3333, 0.8333, 0.5254], ["C", 0.1667, 1.0, 0.5254], ["C", 0.3333, 0.3333, 0.5254], ["C", 0.5, 0.6667, 0.5254], ["C", 0.5, 0.1667, 0.5254], ["C", 0.6667, 0.5, 0.5254], ["C", 0.8333, 0.8333, 0.5254], ["C", 0.6667, 1.0, 0.5254], ["C", 0.8333, 0.3333, 0.5254], ["C", 0.0, 0.6667, 0.5254], ["C", 0.0, 0.1667, 0.5254], ["Si", 0.1667, 0.5, 0.4844], ["Si", 0.3333, 0.8333, 0.4844], ["Si", 0.1667, 1.0, 0.4844], ["Si", 0.3333, 0.3333, 0.4844], ["Si", 0.5, 0.6667, 0.4844], ["Si", 0.5, 0.1667, 0.4844], ["Si", 0.6667, 0.5, 0.4844], ["Si", 0.8333, 0.8333, 0.4844], ["Si", 0.6667, 1.0, 0.4844], ["Si", 0.8333, 0.3333, 0.4844], ["Si", 0.0, 0.6667, 0.4844], ["Si", 0.0, 0.1667, 0.4844], ["C", 0.1667, 0.6667, 0.4708], ["C", 0.3333, 0.0, 0.4708], ["C", 0.1667, 0.1667, 0.4708], ["C", 0.3333, 0.5, 0.4708], ["C", 0.5, 0.8333, 0.4708], ["C", 0.5, 0.3333, 0.4708], ["C", 0.6667, 0.6667, 0.4708], ["C", 0.8333, 0.0, 0.4708], ["C", 0.6667, 0.1667, 0.4708], ["C", 0.8333, 0.5, 0.4708], ["C", 0.0, 0.8333, 0.4708], ["C", 0.0, 0.3333, 0.4708], ["Si", 0.1667, 0.6667, 0.4299], ["Si", 0.3333, 0.0, 0.4299], ["Si", 0.1667, 0.1667, 0.4299], ["Si", 0.3333, 0.5, 0.4299], ["Si", 0.5, 0.8333, 0.4299], ["Si", 0.5, 0.3333, 0.4299], ["Si", 0.6667, 0.6667, 0.4299], ["Si", 0.8333, 0.0, 0.4299], ["Si", 0.6667, 0.1667, 0.4299], ["Si", 0.8333, 0.5, 0.4299], ["Si", 0.0, 0.8333, 0.4299], ["Si", 0.0, 0.3333, 0.4299], ["C", 1.0, 0.5, 0.4164], ["C", 0.1667, 0.8333, 0.4164], ["C", 0.0, 0.0, 0.4164], ["C", 0.1667, 0.3333, 0.4164], ["C", 0.3333, 0.6667, 0.4164], ["C", 0.3333, 0.1667, 0.4164], ["C", 0.5, 0.5, 0.4164], ["C", 0.6667, 0.8333, 0.4164], ["C", 0.5, 1.0, 0.4164], ["C", 0.6667, 0.3333, 0.4164], ["C", 0.8333, 0.6667, 0.4164], ["C", 0.8333, 0.1667, 0.4164], ["Si", 1.0, 0.5, 0.3754], ["Si", 0.1667, 0.8333, 0.3754], ["Si", 0.0, 0.0, 0.3754], ["Si", 0.1667, 0.3333, 0.3754], ["Si", 0.3333, 0.6667, 0.3754], ["Si", 0.3333, 0.1667, 0.3754], ["Si", 0.5, 0.5, 0.3754], ["Si", 0.6667, 0.8333, 0.3754], ["Si", 0.5, 1.0, 0.3754], ["Si", 0.6667, 0.3333, 0.3754], ["Si", 0.8333, 0.6667, 0.3754], ["Si", 0.8333, 0.1667, 0.3754], ["C", 0.1667, 0.6667, 0.3617], ["C", 0.3333, 0.0, 0.3617], ["C", 0.1667, 0.1667, 0.3617], ["C", 0.3333, 0.5, 0.3617], ["C", 0.5, 0.8333, 0.3617], ["C", 0.5, 0.3333, 0.3617], ["C", 0.6667, 0.6667, 0.3617], ["C", 0.8333, 0.0, 0.3617], ["C", 0.6667, 0.1667, 0.3617], ["C", 0.8333, 0.5, 0.3617], ["C", 0.0, 0.8333, 0.3617], ["C", 0.0, 0.3333, 0.3617], ["H", 0.1667, 0.6667, 0.3385], ["H", 0.3333, 0.0, 0.3385], ["H", 0.1667, 0.1667, 0.3385], ["H", 0.3333, 0.5, 0.3385], ["H", 0.5, 0.8333, 0.3385], ["H", 0.5, 0.3333, 0.3385], ["H", 0.6667, 0.6667, 0.3385], ["H", 0.8333, 0.0, 0.3385], ["H", 0.6667, 0.1667, 0.3385], ["H", 0.8333, 0.5, 0.3385], ["H", 0.0, 0.8333, 0.3385], ["H", 0.0, 0.3333, 0.3385], ["Si", 0.9991, 0.5043, 0.9979], ["Si", 0.1634, 0.834, 0.9989], ["Si", 0.9991, 0.0053, 0.0001], ["Si", 0.1698, 0.3348, 0.0015], ["Si", 0.3389, 0.6644, 0.0005], ["Si", 0.3332, 0.1688, 0.0011], ["Si", 0.4987, 0.4968, 0.0004], ["Si", 0.6633, 0.8288, 0.0023], ["Si", 0.4925, 0.9953, 0.9966], ["Si", 0.6665, 0.3337, 0.0005], ["Si", 0.8307, 0.6681, 0.0021], ["Si", 0.83, 0.1641, 0.0002], ["C", 0.1686, 0.6671, 0.0116], ["C", 0.3312, 0.9994, 0.0122], ["C", 0.166, 0.1667, 0.0147], ["C", 0.3346, 0.4994, 0.0152], ["C", 0.4985, 0.8357, 0.0137], ["C", 0.501, 0.3333, 0.0142], ["C", 0.663, 0.663, 0.0152], ["C", 0.8306, 0.9985, 0.0141], ["C", 0.6612, 0.1628, 0.0118], ["C", 0.8342, 0.5003, 0.0141], ["C", 0.9995, 0.8367, 0.0132], ["C", 0.9992, 0.3354, 0.0119], ["Si", 0.1667, 0.6664, 0.0538], ["Si", 0.3333, 0.9997, 0.0539], ["Si", 0.1665, 0.1664, 0.055], ["Si", 0.3338, 0.5, 0.0552], ["Si", 0.4995, 0.8345, 0.0545], ["Si", 0.5004, 0.3339, 0.0548], ["Si", 0.6655, 0.6654, 0.0553], ["Si", 0.8331, 0.9998, 0.0548], ["Si", 0.6649, 0.1651, 0.0539], ["Si", 0.8338, 0.4998, 0.0547], ["Si", 0.0004, 0.8345, 0.0544], ["Si", 0.9998, 0.3343, 0.0539], ["C", 0.1667, 0.5, 0.068], ["C", 0.3333, 0.8333, 0.068], ["C", 0.1667, 1.0, 0.068], ["C", 0.3333, 0.3333, 0.068], ["C", 0.5, 0.6667, 0.068], ["C", 0.5, 0.1667, 0.068], ["C", 0.6667, 0.5, 0.068], ["C", 0.8333, 0.8333, 0.068], ["C", 0.6667, 1.0, 0.068], ["C", 0.8333, 0.3333, 0.068], ["C", 0.0, 0.6667, 0.068], ["C", 0.0, 0.1667, 0.068], ["Si", 0.1667, 0.5, 0.1091], ["Si", 0.3333, 0.8333, 0.1091], ["Si", 0.1667, 1.0, 0.1091], ["Si", 0.3333, 0.3333, 0.1091], ["Si", 0.5, 0.6667, 0.1091], ["Si", 0.5, 0.1667, 0.1091], ["Si", 0.6667, 0.5, 0.1091], ["Si", 0.8333, 0.8333, 0.1091], ["Si", 0.6667, 1.0, 0.1091], ["Si", 0.8333, 0.3333, 0.1091], ["Si", 0.0, 0.6667, 0.1091], ["Si", 0.0, 0.1667, 0.1091], ["C", 0.1667, 0.6667, 0.1227], ["C", 0.3333, 0.0, 0.1227], ["C", 0.1667, 0.1667, 0.1227], ["C", 0.3333, 0.5, 0.1227], ["C", 0.5, 0.8333, 0.1227], ["C", 0.5, 0.3333, 0.1227], ["C", 0.6667, 0.6667, 0.1227], ["C", 0.8333, 0.0, 0.1227], ["C", 0.6667, 0.1667, 0.1227], ["C", 0.8333, 0.5, 0.1227], ["C", 0.0, 0.8333, 0.1227], ["C", 0.0, 0.3333, 0.1227], ["Si", 0.1667, 0.6667, 0.1636], ["Si", 0.3333, 0.0, 0.1636], ["Si", 0.1667, 0.1667, 0.1636], ["Si", 0.3333, 0.5, 0.1636], ["Si", 0.5, 0.8333, 0.1636], ["Si", 0.5, 0.3333, 0.1636], ["Si", 0.6667, 0.6667, 0.1636], ["Si", 0.8333, 0.0, 0.1636], ["Si", 0.6667, 0.1667, 0.1636], ["Si", 0.8333, 0.5, 0.1636], ["Si", 0.0, 0.8333, 0.1636], ["Si", 0.0, 0.3333, 0.1636], ["C", 1.0, 0.5, 0.1771], ["C", 0.1667, 0.8333, 0.1771], ["C", 0.0, 0.0, 0.1771], ["C", 0.1667, 0.3333, 0.1771], ["C", 0.3333, 0.6667, 0.1771], ["C", 0.3333, 0.1667, 0.1771], ["C", 0.5, 0.5, 0.1771], ["C", 0.6667, 0.8333, 0.1771], ["C", 0.5, 1.0, 0.1771], ["C", 0.6667, 0.3333, 0.1771], ["C", 0.8333, 0.6667, 0.1771], ["C", 0.8333, 0.1667, 0.1771], ["Si", 1.0, 0.5, 0.2181], ["Si", 0.1667, 0.8333, 0.2181], ["Si", 0.0, 0.0, 0.2181], ["Si", 0.1667, 0.3333, 0.2181], ["Si", 0.3333, 0.6667, 0.2181], ["Si", 0.3333, 0.1667, 0.2181], ["Si", 0.5, 0.5, 0.2181], ["Si", 0.6667, 0.8333, 0.2181], ["Si", 0.5, 1.0, 0.2181], ["Si", 0.6667, 0.3333, 0.2181], ["Si", 0.8333, 0.6667, 0.2181], ["Si", 0.8333, 0.1667, 0.2181], ["C", 0.1667, 0.6667, 0.2318], ["C", 0.3333, 0.0, 0.2318], ["C", 0.1667, 0.1667, 0.2318], ["C", 0.3333, 0.5, 0.2318], ["C", 0.5, 0.8333, 0.2318], ["C", 0.5, 0.3333, 0.2318], ["C", 0.6667, 0.6667, 0.2318], ["C", 0.8333, 0.0, 0.2318], ["C", 0.6667, 0.1667, 0.2318], ["C", 0.8333, 0.5, 0.2318], ["C", 0.0, 0.8333, 0.2318], ["C", 0.0, 0.3333, 0.2318], ["H", 0.1667, 0.6667, 0.2549], ["H", 0.3333, 0.0, 0.2549], ["H", 0.1667, 0.1667, 0.2549], ["H", 0.3333, 0.5, 0.2549], ["H", 0.5, 0.8333, 0.2549], ["H", 0.5, 0.3333, 0.2549], ["H", 0.6667, 0.6667, 0.2549], ["H", 0.8333, 0.0, 0.2549], ["H", 0.6667, 0.1667, 0.2549], ["H", 0.8333, 0.5, 0.2549], ["H", 0.0, 0.8333, 0.2549], ["H", 0.0, 0.3333, 0.2549], ["Si", 0.1322, 0.2366, 0.8998], ["O", 0.985, 0.1416, 0.7815], ["O", 0.6311, 0.3514, 0.6325], ["O", 0.1969, 0.8549, 0.6289], ["Si", 0.9136, 0.0942, 0.9446], ["O", 0.5027, 0.531, 0.6282], ["O", 0.4737, 0.4215, 0.6784], ["O", 0.5346, 0.0445, 0.7233], ["Si", 0.8726, 0.6358, 0.8917], ["Si", 0.5363, 0.0926, 0.6902], ["Si", 0.6613, 0.8763, 0.9058], ["O", 0.8972, 0.7894, 0.8796], ["O", 0.8369, 0.7403, 0.7741], ["Ge", 0.0653, 0.1088, 0.8117], ["Si", 0.4998, 0.5548, 0.6994], ["O", 0.9967, 0.0319, 0.9651], ["N", 0.5138, 0.6197, 0.7761], ["O", 0.3459, 0.9937, 0.9056], ["Si", 0.8442, 0.8261, 0.644], ["O", 0.201, 0.084, 0.7959], ["O", 0.5034, 0.6754, 0.6772], ["O", 0.3673, 0.6581, 0.9657], ["O", 0.1424, 0.5306, 0.8437], ["O", 0.3856, 0.5141, 0.8357], ["Si", 0.0509, 0.3018, 0.767], ["O", 0.6782, 0.572, 0.8233], ["O", 0.2676, 0.0794, 0.8568], ["O", 0.1911, 0.3773, 0.8795], ["O", 0.8195, 0.6626, 0.9671], ["O", 0.7519, 0.5392, 0.9161], ["O", 0.6754, 0.3456, 0.9649], ["O", 0.3083, 0.685, 0.7548], ["Si", 0.1442, 0.6787, 0.8347], ["O", 0.7427, 0.5307, 0.6755], ["O", 0.8271, 0.1827, 0.6276], ["O", 0.9439, 0.7375, 0.7255], ["O", 0.4864, 0.0028, 0.6267], ["N", 0.4829, 0.4909, 0.9615], ["O", 0.7668, 0.3885, 0.8129], ["Si", 0.5184, 0.0923, 0.7554], ["O", 0.8463, 0.513, 0.7615], ["Si", 0.2749, 0.7892, 0.7753], ["Si", 0.3462, 0.556, 0.7566], ["Si", 0.3172, 0.204, 0.7732], ["N", 0.3547, 0.489, 0.7229], ["O", 0.0256, 0.6789, 0.9074], ["O", 0.7381, 0.9034, 0.874], ["Si", 0.214, 0.4262, 0.8458], ["O", 0.5554, 0.7073, 0.9172], ["O", 0.9521, 0.2029, 0.6753], ["O", 0.9414, 0.9657, 0.8333], ["Si", 0.5111, 0.6601, 0.9509], ["O", 0.2603, 0.7457, 0.8089], ["N", 0.6652, 0.6309, 0.7179], ["Si", 0.2742, 0.9602, 0.8736], ["O", 0.8293, 0.1523, 0.965], ["O", 0.375, 0.685, 0.6288], ["O", 0.4699, 0.9804, 0.9605], ["Si", 0.8254, 0.2253, 0.6612], ["O", 0.4289, 0.3401, 0.7934], ["Ge", 0.5018, 0.5103, 0.8092], ["Si", 0.3277, 0.3257, 0.951], ["O", 0.2797, 0.2746, 0.9181], ["O", 0.5623, 0.2542, 0.6881], ["N", 0.6823, 0.8194, 0.6311], ["O", 0.0105, 0.541, 0.6281], ["O", 0.0368, 0.0784, 0.8843], ["O", 0.1157, 0.7683, 0.7671], ["Si", 0.594, 0.3826, 0.6661], ["O", 0.6444, 0.797, 0.9678], ["O", 0.2197, 0.4276, 0.7761], ["O", 0.3341, 0.1372, 0.6299], ["O", 0.3411, 0.1942, 0.9661], ["N", 0.9894, 0.9979, 0.6332], ["O", 0.015, 0.2274, 0.9235], ["Si", 0.5146, 0.6798, 0.6423], ["O", 0.9839, 0.6508, 0.8241], ["O", 0.6759, 0.2123, 0.7683], ["O", 0.4206, 0.1661, 0.7548], ["O", 0.8013, 0.9574, 0.9261], ["Ge", 0.0703, 0.1686, 0.6551], ["O", 0.674, 0.0988, 0.6748], ["Si", 0.9058, 0.9384, 0.8678], ["O", 0.2113, 0.7976, 0.8615], ["Ge", 0.8065, 0.5093, 0.9496], ["O", 0.4216, 0.946, 0.7742], ["N", 0.9867, 0.5251, 0.9595], ["O", 0.8462, 0.8188, 0.679], ["Ge", 0.1183, 0.6892, 0.9394], ["O", 0.2912, 0.7508, 0.9254], ["Si", 0.9073, 0.5594, 0.6528], ["Si", 0.3427, 0.9933, 0.6416], ["O", 0.1943, 0.3366, 0.9667], ["O", 0.8523, 0.3864, 0.6655], ["Si", 0.8535, 0.6855, 0.6955], ["O", 0.1257, 0.2749, 0.8289], ["O", 0.1562, 0.8346, 0.9634], ["O", 0.9559, 0.3664, 0.7803], ["O", 0.5595, 0.9484, 0.9089], ["Ge", 0.2002, 0.2994, 0.7168], ["Si", 0.809, 0.5354, 0.8306], ["Si", 0.9466, 0.6896, 0.7579], ["O", 0.0465, 0.3009, 0.7317], ["Ge", 0.6738, 0.6693, 0.7547], ["O", 0.2215, 0.2129, 0.7472], ["Si", 0.8061, 0.3659, 0.78], ["Si", 0.4175, 0.9211, 0.927], ["N", 0.8543, 0.6777, 0.6304], ["O", 0.3763, 0.9903, 0.6756], ["O", 0.8161, 0.52, 0.8653], ["O", 0.1872, 0.2008, 0.6855], ["O", 0.9906, 0.6748, 0.6786], ["O", 0.1633, 0.3151, 0.6303]]}, "structure_after_r2scan": {"lattice_angstrom": [[9.228, 5.328, 0.0], [-9.228, 5.328, 0.0], [0.0, 0.0, 46.177]], "sites_fractional": [["Si", 0.0029, 0.5059, 0.5934], ["Si", 0.1705, 0.8354, 0.593], ["Si", 0.0019, 0.0021, 0.5946], ["Si", 0.167, 0.3305, 0.5947], ["Si", 0.3401, 0.6702, 0.5936], ["Si", 0.3334, 0.1625, 0.5937], ["Si", 0.5012, 0.5048, 0.5927], ["Si", 0.6737, 0.8351, 0.5935], ["Si", 0.5016, 0.0008, 0.5912], ["Si", 0.6598, 0.3363, 0.5956], ["Si", 0.8372, 0.6664, 0.5935], ["Si", 0.8327, 0.1713, 0.5929], ["C", 0.1719, 0.6695, 0.5802], ["C", 0.3346, 0.0005, 0.5782], ["C", 0.1683, 0.1658, 0.5807], ["C", 0.3314, 0.4992, 0.5802], ["C", 0.5059, 0.8356, 0.5796], ["C", 0.4966, 0.3341, 0.5808], ["C", 0.6703, 0.6676, 0.579], ["C", 0.8364, 0.0043, 0.5803], ["C", 0.6661, 0.1719, 0.5803], ["C", 0.8311, 0.4971, 0.5805], ["C", 0.0029, 0.8359, 0.5801], ["C", 0.003, 0.3369, 0.5808], ["Si", 0.1681, 0.6673, 0.5391], ["Si", 0.333, 1.0, 0.5383], ["Si", 0.1667, 0.166, 0.5394], ["Si", 0.3323, 0.4995, 0.5392], ["Si", 0.5013, 0.8334, 0.5389], ["Si", 0.4994, 0.3333, 0.5393], ["Si", 0.6675, 0.6668, 0.5388], ["Si", 0.8337, 0.0003, 0.5392], ["Si", 0.6666, 0.1685, 0.5391], ["Si", 0.832, 0.4988, 0.5394], ["Si", 0.0006, 0.8343, 0.5392], ["Si", 0.001, 0.3343, 0.5394], ["C", 0.1667, 0.5, 0.5254], ["C", 0.3333, 0.8333, 0.5254], ["C", 0.1667, 1.0, 0.5254], ["C", 0.3333, 0.3333, 0.5254], ["C", 0.5, 0.6667, 0.5254], ["C", 0.5, 0.1667, 0.5254], ["C", 0.6667, 0.5, 0.5254], ["C", 0.8333, 0.8333, 0.5254], ["C", 0.6667, 1.0, 0.5254], ["C", 0.8333, 0.3333, 0.5254], ["C", 0.0, 0.6667, 0.5254], ["C", 0.0, 0.1667, 0.5254], ["Si", 0.1667, 0.5, 0.4844], ["Si", 0.3333, 0.8333, 0.4844], ["Si", 0.1667, 1.0, 0.4844], ["Si", 0.3333, 0.3333, 0.4844], ["Si", 0.5, 0.6667, 0.4844], ["Si", 0.5, 0.1667, 0.4844], ["Si", 0.6667, 0.5, 0.4844], ["Si", 0.8333, 0.8333, 0.4844], ["Si", 0.6667, 1.0, 0.4844], ["Si", 0.8333, 0.3333, 0.4844], ["Si", 0.0, 0.6667, 0.4844], ["Si", 0.0, 0.1667, 0.4844], ["C", 0.1667, 0.6667, 0.4708], ["C", 0.3333, 0.0, 0.4708], ["C", 0.1667, 0.1667, 0.4708], ["C", 0.3333, 0.5, 0.4708], ["C", 0.5, 0.8333, 0.4708], ["C", 0.5, 0.3333, 0.4708], ["C", 0.6667, 0.6667, 0.4708], ["C", 0.8333, 0.0, 0.4708], ["C", 0.6667, 0.1667, 0.4708], ["C", 0.8333, 0.5, 0.4708], ["C", 0.0, 0.8333, 0.4708], ["C", 0.0, 0.3333, 0.4708], ["Si", 0.1667, 0.6667, 0.4299], ["Si", 0.3333, 0.0, 0.4299], ["Si", 0.1667, 0.1667, 0.4299], ["Si", 0.3333, 0.5, 0.4299], ["Si", 0.5, 0.8333, 0.4299], ["Si", 0.5, 0.3333, 0.4299], ["Si", 0.6667, 0.6667, 0.4299], ["Si", 0.8333, 0.0, 0.4299], ["Si", 0.6667, 0.1667, 0.4299], ["Si", 0.8333, 0.5, 0.4299], ["Si", 0.0, 0.8333, 0.4299], ["Si", 0.0, 0.3333, 0.4299], ["C", 1.0, 0.5, 0.4164], ["C", 0.1667, 0.8333, 0.4164], ["C", 0.0, 0.0, 0.4164], ["C", 0.1667, 0.3333, 0.4164], ["C", 0.3333, 0.6667, 0.4164], ["C", 0.3333, 0.1667, 0.4164], ["C", 0.5, 0.5, 0.4164], ["C", 0.6667, 0.8333, 0.4164], ["C", 0.5, 1.0, 0.4164], ["C", 0.6667, 0.3333, 0.4164], ["C", 0.8333, 0.6667, 0.4164], ["C", 0.8333, 0.1667, 0.4164], ["Si", 1.0, 0.5, 0.3754], ["Si", 0.1667, 0.8333, 0.3754], ["Si", 0.0, 0.0, 0.3754], ["Si", 0.1667, 0.3333, 0.3754], ["Si", 0.3333, 0.6667, 0.3754], ["Si", 0.3333, 0.1667, 0.3754], ["Si", 0.5, 0.5, 0.3754], ["Si", 0.6667, 0.8333, 0.3754], ["Si", 0.5, 1.0, 0.3754], ["Si", 0.6667, 0.3333, 0.3754], ["Si", 0.8333, 0.6667, 0.3754], ["Si", 0.8333, 0.1667, 0.3754], ["C", 0.1667, 0.6667, 0.3617], ["C", 0.3333, 0.0, 0.3617], ["C", 0.1667, 0.1667, 0.3617], ["C", 0.3333, 0.5, 0.3617], ["C", 0.5, 0.8333, 0.3617], ["C", 0.5, 0.3333, 0.3617], ["C", 0.6667, 0.6667, 0.3617], ["C", 0.8333, 0.0, 0.3617], ["C", 0.6667, 0.1667, 0.3617], ["C", 0.8333, 0.5, 0.3617], ["C", 0.0, 0.8333, 0.3617], ["C", 0.0, 0.3333, 0.3617], ["H", 0.1667, 0.6667, 0.3385], ["H", 0.3333, 0.0, 0.3385], ["H", 0.1667, 0.1667, 0.3385], ["H", 0.3333, 0.5, 0.3385], ["H", 0.5, 0.8333, 0.3385], ["H", 0.5, 0.3333, 0.3385], ["H", 0.6667, 0.6667, 0.3385], ["H", 0.8333, 0.0, 0.3385], ["H", 0.6667, 0.1667, 0.3385], ["H", 0.8333, 0.5, 0.3385], ["H", 0.0, 0.8333, 0.3385], ["H", 0.0, 0.3333, 0.3385], ["Si", 0.9983, 0.501, 0.9981], ["Si", 0.1625, 0.8316, 0.9988], ["Si", 0.9978, 0.0026, 0.0002], ["Si", 0.1684, 0.332, 0.0013], ["Si", 0.3377, 0.6622, 0.0005], ["Si", 0.3316, 0.166, 0.001], ["Si", 0.497, 0.4939, 0.0003], ["Si", 0.6621, 0.8264, 0.002], ["Si", 0.4917, 0.9931, 0.9963], ["Si", 0.6651, 0.331, 0.0005], ["Si", 0.8295, 0.6656, 0.0014], ["Si", 0.8285, 0.1611, 1.0], ["C", 0.1678, 0.6651, 0.0117], ["C", 0.3303, 0.9973, 0.012], ["C", 0.1648, 0.1643, 0.0147], ["C", 0.3329, 0.4971, 0.0151], ["C", 0.4979, 0.8339, 0.0134], ["C", 0.4997, 0.3306, 0.0141], ["C", 0.6626, 0.661, 0.0149], ["C", 0.8292, 0.996, 0.0141], ["C", 0.6606, 0.1607, 0.0117], ["C", 0.833, 0.4983, 0.0139], ["C", 0.9982, 0.834, 0.0129], ["C", 0.9979, 0.3322, 0.0119], ["Si", 0.1668, 0.6661, 0.0538], ["Si", 0.3331, 0.9994, 0.0538], ["Si", 0.1663, 0.166, 0.0549], ["Si", 0.3336, 0.4996, 0.0551], ["Si", 0.4995, 0.8343, 0.0543], ["Si", 0.5002, 0.3336, 0.0548], ["Si", 0.6654, 0.6649, 0.0551], ["Si", 0.8326, 0.9992, 0.0547], ["Si", 0.6646, 0.1646, 0.0538], ["Si", 0.8335, 0.4995, 0.0546], ["Si", 1.0, 0.8341, 0.0542], ["Si", 0.9997, 0.3337, 0.0539], ["C", 0.1667, 0.5, 0.068], ["C", 0.3333, 0.8333, 0.068], ["C", 0.1667, 1.0, 0.068], ["C", 0.3333, 0.3333, 0.068], ["C", 0.5, 0.6667, 0.068], ["C", 0.5, 0.1667, 0.068], ["C", 0.6667, 0.5, 0.068], ["C", 0.8333, 0.8333, 0.068], ["C", 0.6667, 1.0, 0.068], ["C", 0.8333, 0.3333, 0.068], ["C", 0.0, 0.6667, 0.068], ["C", 0.0, 0.1667, 0.068], ["Si", 0.1667, 0.5, 0.1091], ["Si", 0.3333, 0.8333, 0.1091], ["Si", 0.1667, 1.0, 0.1091], ["Si", 0.3333, 0.3333, 0.1091], ["Si", 0.5, 0.6667, 0.1091], ["Si", 0.5, 0.1667, 0.1091], ["Si", 0.6667, 0.5, 0.1091], ["Si", 0.8333, 0.8333, 0.1091], ["Si", 0.6667, 1.0, 0.1091], ["Si", 0.8333, 0.3333, 0.1091], ["Si", 0.0, 0.6667, 0.1091], ["Si", 0.0, 0.1667, 0.1091], ["C", 0.1667, 0.6667, 0.1227], ["C", 0.3333, 0.0, 0.1227], ["C", 0.1667, 0.1667, 0.1227], ["C", 0.3333, 0.5, 0.1227], ["C", 0.5, 0.8333, 0.1227], ["C", 0.5, 0.3333, 0.1227], ["C", 0.6667, 0.6667, 0.1227], ["C", 0.8333, 0.0, 0.1227], ["C", 0.6667, 0.1667, 0.1227], ["C", 0.8333, 0.5, 0.1227], ["C", 0.0, 0.8333, 0.1227], ["C", 0.0, 0.3333, 0.1227], ["Si", 0.1667, 0.6667, 0.1636], ["Si", 0.3333, 0.0, 0.1636], ["Si", 0.1667, 0.1667, 0.1636], ["Si", 0.3333, 0.5, 0.1636], ["Si", 0.5, 0.8333, 0.1636], ["Si", 0.5, 0.3333, 0.1636], ["Si", 0.6667, 0.6667, 0.1636], ["Si", 0.8333, 0.0, 0.1636], ["Si", 0.6667, 0.1667, 0.1636], ["Si", 0.8333, 0.5, 0.1636], ["Si", 0.0, 0.8333, 0.1636], ["Si", 0.0, 0.3333, 0.1636], ["C", 1.0, 0.5, 0.1771], ["C", 0.1667, 0.8333, 0.1771], ["C", 0.0, 0.0, 0.1771], ["C", 0.1667, 0.3333, 0.1771], ["C", 0.3333, 0.6667, 0.1771], ["C", 0.3333, 0.1667, 0.1771], ["C", 0.5, 0.5, 0.1771], ["C", 0.6667, 0.8333, 0.1771], ["C", 0.5, 1.0, 0.1771], ["C", 0.6667, 0.3333, 0.1771], ["C", 0.8333, 0.6667, 0.1771], ["C", 0.8333, 0.1667, 0.1771], ["Si", 1.0, 0.5, 0.2181], ["Si", 0.1667, 0.8333, 0.2181], ["Si", 0.0, 0.0, 0.2181], ["Si", 0.1667, 0.3333, 0.2181], ["Si", 0.3333, 0.6667, 0.2181], ["Si", 0.3333, 0.1667, 0.2181], ["Si", 0.5, 0.5, 0.2181], ["Si", 0.6667, 0.8333, 0.2181], ["Si", 0.5, 1.0, 0.2181], ["Si", 0.6667, 0.3333, 0.2181], ["Si", 0.8333, 0.6667, 0.2181], ["Si", 0.8333, 0.1667, 0.2181], ["C", 0.1667, 0.6667, 0.2318], ["C", 0.3333, 0.0, 0.2318], ["C", 0.1667, 0.1667, 0.2318], ["C", 0.3333, 0.5, 0.2318], ["C", 0.5, 0.8333, 0.2318], ["C", 0.5, 0.3333, 0.2318], ["C", 0.6667, 0.6667, 0.2318], ["C", 0.8333, 0.0, 0.2318], ["C", 0.6667, 0.1667, 0.2318], ["C", 0.8333, 0.5, 0.2318], ["C", 0.0, 0.8333, 0.2318], ["C", 0.0, 0.3333, 0.2318], ["H", 0.1667, 0.6667, 0.2549], ["H", 0.3333, 0.0, 0.2549], ["H", 0.1667, 0.1667, 0.2549], ["H", 0.3333, 0.5, 0.2549], ["H", 0.5, 0.8333, 0.2549], ["H", 0.5, 0.3333, 0.2549], ["H", 0.6667, 0.6667, 0.2549], ["H", 0.8333, 0.0, 0.2549], ["H", 0.6667, 0.1667, 0.2549], ["H", 0.8333, 0.5, 0.2549], ["H", 0.0, 0.8333, 0.2549], ["H", 0.0, 0.3333, 0.2549], ["Si", 0.1274, 0.2265, 0.9001], ["O", 0.0024, 0.1186, 0.7833], ["O", 0.6325, 0.3456, 0.6318], ["O", 0.1973, 0.8523, 0.6285], ["Si", 0.9097, 0.0865, 0.9447], ["O", 0.5025, 0.527, 0.6279], ["O", 0.4718, 0.4097, 0.6772], ["O", 0.5293, 0.0362, 0.7227], ["Si", 0.876, 0.6225, 0.8912], ["Si", 0.5372, 0.0864, 0.6896], ["Si", 0.6602, 0.8677, 0.9056], ["O", 0.8952, 0.7751, 0.8798], ["O", 0.8318, 0.6885, 0.7751], ["Ge", 0.0826, 0.0876, 0.8139], ["Si", 0.4979, 0.5406, 0.6988], ["O", 0.9946, 0.0268, 0.9651], ["N", 0.5168, 0.5912, 0.7761], ["O", 0.345, 0.983, 0.9038], ["Si", 0.8432, 0.8218, 0.6443], ["O", 0.2096, 0.0556, 0.7958], ["O", 0.5018, 0.6636, 0.6773], ["O", 0.3662, 0.6546, 0.9656], ["O", 0.1388, 0.5093, 0.8412], ["O", 0.3888, 0.5072, 0.8369], ["Si", 0.058, 0.2766, 0.7691], ["O", 0.6777, 0.5553, 0.8251], ["O", 0.2388, 0.0438, 0.8554], ["O", 0.1843, 0.3663, 0.8796], ["O", 0.8186, 0.6563, 0.9662], ["O", 0.755, 0.5215, 0.9151], ["O", 0.6743, 0.3412, 0.9649], ["O", 0.319, 0.6665, 0.7551], ["Si", 0.1456, 0.6605, 0.8332], ["O", 0.7418, 0.524, 0.6745], ["O", 0.8259, 0.1783, 0.6275], ["O", 0.9383, 0.723, 0.7259], ["O", 0.4864, 0.0011, 0.6263], ["N", 0.4803, 0.486, 0.9612], ["O", 0.7677, 0.3792, 0.8099], ["Si", 0.5305, 0.0798, 0.7559], ["O", 0.8646, 0.4802, 0.757], ["Si", 0.2798, 0.7702, 0.7741], ["Si", 0.351, 0.534, 0.7568], ["Si", 0.3292, 0.1874, 0.7754], ["N", 0.3551, 0.4688, 0.7228], ["O", 0.0297, 0.6743, 0.9075], ["O", 0.7378, 0.8914, 0.874], ["Si", 0.2159, 0.411, 0.8457], ["O", 0.5525, 0.6996, 0.9171], ["O", 0.9557, 0.1995, 0.675], ["O", 0.9433, 0.9486, 0.834], ["Si", 0.5088, 0.6549, 0.9509], ["O", 0.2643, 0.7317, 0.8081], ["N", 0.6645, 0.6151, 0.7173], ["Si", 0.2631, 0.9364, 0.8728], ["O", 0.8251, 0.1454, 0.9648], ["O", 0.376, 0.6817, 0.6287], ["O", 0.4692, 0.9775, 0.9599], ["Si", 0.8279, 0.2206, 0.6612], ["O", 0.4123, 0.3162, 0.7992], ["Ge", 0.5018, 0.4938, 0.8109], ["Si", 0.3255, 0.321, 0.951], ["O", 0.2763, 0.2674, 0.9181], ["O", 0.5663, 0.2489, 0.6876], ["N", 0.6816, 0.8147, 0.6313], ["O", 0.0089, 0.537, 0.6278], ["O", 0.0338, 0.0672, 0.8849], ["O", 0.1197, 0.7412, 0.7645], ["Si", 0.5949, 0.3749, 0.6651], ["O", 0.6423, 0.7922, 0.9675], ["O", 0.2264, 0.4059, 0.7765], ["O", 0.3337, 0.1345, 0.6296], ["O", 0.3382, 0.1894, 0.966], ["N", 0.9883, 0.9932, 0.6331], ["O", 0.0101, 0.219, 0.9234], ["Si", 0.5142, 0.6744, 0.6424], ["O", 0.9876, 0.6363, 0.822], ["O", 0.6971, 0.1825, 0.7673], ["O", 0.4634, 0.1815, 0.7614], ["O", 0.7997, 0.9495, 0.926], ["Ge", 0.0726, 0.1628, 0.6548], ["O", 0.6769, 0.0929, 0.675], ["Si", 0.9057, 0.9251, 0.8684], ["O", 0.2123, 0.7759, 0.8607], ["Ge", 0.8078, 0.5025, 0.9496], ["O", 0.4216, 0.9299, 0.7725], ["N", 0.9873, 0.5202, 0.9596], ["O", 0.8453, 0.8115, 0.6793], ["Ge", 0.1197, 0.6831, 0.9398], ["O", 0.2919, 0.7452, 0.9252], ["Si", 0.9066, 0.5545, 0.6525], ["Si", 0.3427, 0.9909, 0.6411], ["O", 0.1923, 0.3322, 0.9664], ["O", 0.8534, 0.3811, 0.6655], ["Si", 0.8509, 0.6763, 0.6953], ["O", 0.1412, 0.2567, 0.8298], ["O", 0.156, 0.8298, 0.9632], ["O", 0.9642, 0.3399, 0.7837], ["O", 0.5594, 0.9412, 0.9085], ["Ge", 0.2061, 0.276, 0.718], ["Si", 0.813, 0.5227, 0.8294], ["Si", 0.9496, 0.6582, 0.7561], ["O", 0.0507, 0.2692, 0.7339], ["Ge", 0.6752, 0.6394, 0.7548], ["O", 0.2453, 0.191, 0.7465], ["Si", 0.8172, 0.3424, 0.779], ["Si", 0.4177, 0.9158, 0.9265], ["N", 0.8541, 0.6744, 0.6303], ["O", 0.3774, 0.9865, 0.675], ["O", 0.829, 0.5102, 0.8642], ["O", 0.1863, 0.1847, 0.6854], ["O", 0.9889, 0.6675, 0.6787], ["O", 0.1635, 0.3103, 0.6302]]}, "definitions": "The barrier for holes is the channel's valence edge less the insulator's, and that for electrons is the insulator's conduction edge less the channel's. By our own rule, the glass's valence edge passes over one filled level for every 20 anions, which in oxides usually puts it 0.2 to 0.7 eV under the highest, and with nitrogen can put it further. Its conduction edge passes over up to as many empty levels that are spread over fewer than ten atoms.", "run_times": ["r²SCAN and HSE06 on the channel's crystal (8 atoms): 8 s on 16 vCPUs (Intel Xeon).", "melt, quench and vibrations of the glass with PET-MAD, 6 runs (116 atoms): 2,434 to 2,591 s each on 4 vCPUs (AMD EPYC).", "r²SCAN relaxation of the glass in the DFT code, with no result: 590 s on 16 vCPUs (AMD EPYC).", "r²SCAN relaxation of the glass in the DFT code, 5 runs (116 atoms): 191 to 899 s each on 16 vCPUs (AMD EPYC).", "levels of the glass in the DFT code, once with HSE06 and twice with dielectric-dependent PBE0, 5 runs (116 atoms): 229 to 777 s each on 16 vCPUs (AMD EPYC, Intel Xeon).", "melt and quench of the insulator on the channel with PET-MAD, 10 runs (281 atoms): 717 to 2,177 s each on 16 vCPUs (AMD EPYC, Intel Xeon).", "r²SCAN relaxation of the stack in the DFT code, 10 runs (377 atoms): 164 to 499 s each on 16 vCPUs (AMD EPYC, Intel Xeon)."]}